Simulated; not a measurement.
{"formula": "Sc6P2Te3Se", "space_group": "C2/m", "property": "Bader charges", "method": {"name": "r²SCAN, with Bader's analysis of the density", "program": "our DFT code", "known_error": "In our tests on over 100 crystals, our DFT code's and VASP's mean charges of an element differed by 0.01 e in the median, and by about 0.3 e at most, in perchlorates, where our DFT code's match a calculation with all the electrons."}, "notes": ["A Bader charge is not an oxidation state: in a salt it's usually smaller, and in an alloy it also counts how the atoms share the space.", "Our own script averages the atoms' charges, and gives any maximum of the density on a bond between two like atoms of a non-metal or metalloid to those atoms.", "Electrons between the atoms, as in an electride, count as an atom's unless the density has a maximum there.", "The values leave out spin–orbit coupling."], "structure": {"cell": {"a": 17.48, "b": 3.93, "c": 8.049, "beta": 105.03}, "sites": [["Sc", "4i", 0.1659, 0, 0.6215], ["Sc", "4i", 0.1779, 0, 0.0597], ["Sc", "4i", 0.484, 0, 0.2579], ["P", "4i", 0.3321, 0, 0.1641], ["Te", "2a", 0, 0, 0], ["Te", "4i", 0.3372, 0, 0.6645], ["Se", "2c", 0, 0, 0.5]], "relaxed_in": "r²SCAN", "starting_structure": "a calculated one from the Alexandria database"}, "values": {"mean_charges_e": {"Sc": 1.6, "P": -2.06, "Te": -1.32, "Se": -1.53}, "mean_basin_volumes_Å3": {"Sc": 11.7, "P": 29.0, "Te": 36.4, "Se": 29.8}}, "ground_state": {"method": "r²SCAN", "program": "our DFT code", "energy_above_hull_meV_per_atom": 27, "magnetic_order": "none"}, "run_times": {"this_property": ["Our DFT code, r²SCAN single point with Bader charges (12 atoms, 405 k-points): 20 s on 16 vCPUs (AMD EPYC)."]}}